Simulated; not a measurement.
{"formula": "ZrTiSbP", "space_group": "P6_3mc", "property": "electric field gradients and quadrupole couplings", "method": {"name": "r²SCAN", "program": "dft", "known_error": "In our tests on 74 crystals, 83 quadrupole couplings of various elements lay typically 10% from the measured ones, and within 25% four times in five, though small ones can be far off."}, "notes": ["The gradients are for atoms at rest. Vzz is the tensor's principal value of largest size. A coupling is the size of eQVzz/h, for the isotope's tabulated quadrupole moment Q (Stone, IAEA, INDC(NDS)-0833, 2021).", "Spin–orbit coupling is left out, which can move the gradients at and beside Sb. In our tests it moved some heavy elements' by next to nothing, and Bi's in Bi₂Se₃ by over half."], "caution": "Some of these results are doubtful; see the notes after them.", "structure": {"cell": {"a": 3.744, "c": 12.943}, "sites": [["Zr", "2b", "1/3", "2/3", 0], ["Ti", "2b", "1/3", "2/3", 0.2964], ["Sb", "2b", "1/3", "2/3", 0.6559], ["P", "2a", 0, 0, 0.3893]], "relaxed_in": "r²SCAN", "starting_structure": "a calculated one from the Open Quantum Materials Database"}, "values": {"sites": {"Zr": {"Vzz_1e21_V_per_m2": -1.09, "asymmetry": 0.0, "isotope": "91Zr", "quadrupole_coupling_size_MHz": 4.62, "highest_NQR_line_MHz": 1.39}, "Ti": {"Vzz_1e21_V_per_m2": -1.22, "asymmetry": 0.0, "isotope": "49Ti", "quadrupole_coupling_size_MHz": 7.28, "highest_NQR_line_MHz": 1.56}, "Sb": {"Vzz_1e21_V_per_m2": -6.77, "asymmetry": 0.0, "Vzz_axis": "along c", "isotope": "121Sb", "quadrupole_coupling_size_MHz": 88.9, "highest_NQR_line_MHz": 26.7}, "P": {"Vzz_1e21_V_per_m2": 0.71, "asymmetry": 0.0}}}, "ground_state": {"method": "r²SCAN", "program": "dft", "energy_above_hull_meV_per_atom": 9, "magnetic_order": "none"}, "notes_on_the_results": {"notes": ["By Löwdin's projections, Sb's p orbital along the axis of Vzz holds 1.30 electrons, and the two across it 1.22 each on average. These counts move charge from anions to cations, so they compare only between sites with like neighbours, and to about 0.03 electron. In our tests an imbalance of under 0.2 electron followed the gradient poorly.", "At Zr, Ti and P, a coarser mesh of k-points may change the gradient by up to a quarter, or by 0.04 × 10²¹ V/m² where it is small."]}, "run_times": {"this_property": ["r²SCAN single point with electric field gradients (8 atoms, 3,388 k-points): 16 s on 16 vCPUs (AMD EPYC).", "r²SCAN single point with electric field gradients (8 atoms, 1,445 k-points): 28 s on 4 vCPUs (AMD EPYC).", "r²SCAN single point (8 atoms, 676 k-points): 20 s on 4 vCPUs (AMD EPYC).", "Together these used 7.5 vCPU-minutes."]}}